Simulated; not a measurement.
{"formula": "LiDyS2", "space_group": "R-3m", "property": "orbital make-up of the electronic states", "method": {"name": "r²SCAN, with Löwdin's projections of the states", "program": "our DFT code", "known_error": "In our tests on 61 crystals, our DFT code and VASP agreed within 0.05 eV on a centre and 1 point on a share nine times in ten, but another choice of orbitals often changes a share by 10 to 60% of itself, and typically moves a centre by 0.1 eV, or by 0.3 for an early metal's d and 0.7 for a metal's p."}, "notes": ["Our DFT code projects the states on free atoms' orbitals, made orthogonal by Löwdin's method, and our own script averages over energy, so counts and shares are approximate.", "A shell's centre is the mean energy of the middle 80% of its filled states, over all its element's atoms, and its marks are the means around their 10% and 90% points. Its count includes its share of the bonds, so a formally empty shell has one too.", "Energies are from the valence-band top, and states are counted down to −17 eV. A shell may have gaps between its marks, so its centre is a mean and needn't be a level. Weight in a distant band can pull a mark far out, and the centre too.", "The shares of the highest filled and the lowest empty state are means over any states that are degenerate with them. Those within 0.3 eV can differ, since a flatter band nearby can outweigh that state.", "The rest of the states lies in shells that aren't named, such as most elements' outer s, or in no orbital, as between the atoms. Most metals' empty p shells aren't projected on, so their neighbours' counts and shares take in part of that weight.", "The d shell of Dy is wide enough to take in part of the neighbours' states, so its weight in the filled states can be too high.", "The remaining notes are on the crystal's structure and ground state.", "Dy is calculated as trivalent, with its 4f electrons held in the core, so their moment and levels are left out. Its PAW file is pslibrary's, regenerated with an added f projector that was set by agreement with VASP.", "The gap in r²SCAN is usually too narrow, but the 4f levels that are left out, above all Pr's and Tb's, can really lie inside a wide gap, and make the real one narrower still."], "caution": "The crystal's structure or ground state is in some doubt; see the notes after the results.", "structure": {"cell": {"a": 3.903, "c": 18.51}, "sites": [["Li", "3a", 0, 0, 0], ["Dy", "3b", 0, 0, 0.5], ["S", "6c", 0, 0, 0.2498]], "relaxed_in": "r²SCAN", "starting_structure": "a calculated one from the Materials Project"}, "values": {"filled_shells": {"Dy 5d": {"electrons_per_atom": 1.8, "centre_eV": null, "lower_mark_eV": null, "upper_mark_eV": -1.2}, "S 3p": {"electrons_per_atom": 4.9, "centre_eV": -1.79, "lower_mark_eV": -3.1, "upper_mark_eV": -0.7}}, "shares_within_0.3_eV_of_the_valence_band_top_percent": {"S 3p": 97, "Dy 5d": 2, "the rest": 2}, "shares_within_0.3_eV_of_the_conduction_band_bottom_percent": {"Dy 5d": 80, "S 3p": 10, "the rest": 10}, "shares_of_the_highest_filled_state_percent": {"S 3p": 98, "the rest": 2}, "shares_of_the_lowest_empty_state_percent": {"Dy 5d": 82, "S 3p": 9, "the rest": 10}}, "ground_state": {"method": "r²SCAN", "program": "our DFT code", "energy_above_hull_meV_per_atom": 0, "magnetic_order_without_4f_moments": "none"}, "notes_on_the_results": {"notes": ["Part of Dy 5d lies far down, among the s bands, which pull its lower mark down to −11.5 eV, and can pull its centre too, which comes out at −3.25 eV, so neither is given as a value.", "The remaining notes are on the crystal's structure and ground state.", "Only estimates put some other structures of this formula higher, so one may still be lower. They rest partly on a stored DFT result in VASP's r²SCAN, shifted by a fit to the scale of our DFT code's r²SCAN, and partly on a structure that a learned potential relaxed, and DFT didn't."]}, "run_times": {"this_property": ["Our DFT code, r²SCAN single point with density of states (4 atoms, 8×8×8 k-mesh, 17×17×17 k-mesh for the density of states): 14 s on 4 vCPUs (AMD EPYC)."]}}